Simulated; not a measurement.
{"material": "IrSn on GaAs(001)", "family": "metallic compounds on III–V and II–VI semiconductors", "design": {"semiconductor": "GaAs", "face": "(001)", "contact": "IrSn"}, "name": "IrSn on GaAs(001)", "semiconductor": "GaAs", "semiconductor_face": "(001)", "contact": "IrSn", "contact_structure": "relaxed from COD 1522618", "contact_space_group": "P6_3/mmc", "spin": "none, so any magnetic order is left out", "terminating_element": null, "segregated_element": null, "method": "Periodic cells of alternating semiconductor and contact, each with two interfaces and its own orientation of the contact, which takes the strain. The learned potential PET-MAD chose each cell's endings and arrangement. Our DFT code then relaxed all but the semiconductor's middle in r²SCAN (PAW, 480 eV). A barrier joins r²SCAN's Fermi level to the bulk's HSE06 band edges through the electrostatic potential in that middle, with spin–orbit coupling in the valence edge. It and the interface energy are means of the cell's two interfaces. The interface energy is against the bulk semiconductor and the strained contact, whose strain energy is the learned potential's, at the chemical potentials given, and against the pure element for any added atoms. A relaxation has settled once its forces are under 0.12 eV/Å and the next step promises under 0.03 eV, or once they are under 0.35 eV/Å and two steps have gained under 0.03 eV.", "check_against_measurements": {"summary": "This method failed its comparison with measurements on such contacts. Against 47 published barriers of cleanly laid contacts on III–V crystals, nearly all pure metals and two on an antimony-covered face, it was 0.30 eV off (root mean square), and 0.19 eV too low on average. The difference between two contacts on one crystal was 0.22 eV off, which is worse than the 0.17 eV of predicting none, though the difference between two semiconductors under one metal did beat that. These compounds, the ordered alloys and interface energies are unchecked. So these values are this method's, and aren't known to be a real contact's.", "properties": {}}, "notes": ["arsenic's chemical potential is against its layers as r²SCAN relaxed them, which lie much further apart than in grey arsenic", "every interface is clean and at 0 K; the search lets the outer 3 to 4 Å of each crystal mix, which for a reactive metal can take up most or all of the contact, as that may be only 11 Å thick", "the search is short and can miss the lowest arrangement, and the barriers have no image lowering or band bending", "the k-mesh is shifted to leave out the zone's centre, so states at a band's very edge aren't sampled; a negative barrier means that the Fermi level lies in the band, and its size is rough", "VASP supplied the band edges' small steps from the k-mesh to the true extrema, and the spin–orbit shift"], "electron_barrier_eV": 0.64, "hole_barrier_eV": 0.59, "hse06_band_gap_eV": 1.23, "interface_energy_J_per_m2": 0.87, "values_are": "means over the cells", "cells_without_a_result": 0, "barrier_standard_error_eV": 0.07, "barrier_standard_error_is": "from these cells' scatter", "chemical_potentials_against_the_elements_eV": {"Ga": -0.45, "As": -0.45, "Ir": -0.32, "Sn": -0.32}, "cells": [{"contact_face": "(10-10)", "contact_strains_percent": [6.7, 0.5], "area_angstrom2": 96.5, "formula": "As54Ga54Ir25Sn32", "electron_barrier_eV": 0.46, "hole_barrier_eV": 0.77, "interface_energy_J_per_m2": 0.69, "rough_electron_barriers_at_the_semiconductors_upper_and_lower_faces_from_the_field_in_its_middle_eV": [0.28, 0.63], "k_mesh": [4, 2, 1], "largest_force_eV_per_angstrom": 0.096, "relaxation_settled": true, "thickest_mixed_layer_angstrom": 0.0, "contact_atoms": 57, "contact_atoms_over_3.6_angstrom_from_the_semiconductors": 44, "structure_from_the_learned_potential": {"lattice_angstrom": [[8.019, 0.0, 0.0], [0.0, 12.029, 0.0], [-0.014, -1.022, 38.716]], "species": ["Ir", "Ir", "Ir", "Ir", "Ir", "Ir", "Ir", "Ir", "Sn", "Sn", "Sn", "Sn", "Sn", "Sn", "Sn", "Sn", "Ir", "Ga", "Ga", "Ga", "Ga", "Ga", "Ga", "As", "As", "As", "As", "As", "As", "Ga", "Ga", "Ga", "Ga", "Ga", "Ga", "As", "As", "As", "As", "As", "As", "Ga", "Ga", "Ga", "Ga", "Ga", "Ga", "As", "As", "As", "As", "As", "As", "Ga", "Ga", "Ga", "Ga", "Ga", "Ga", "As", "As", "As", "As", "As", "As", "Ga", "Ga", "Ga", "Ga", "Ga", "Ga", "As", "As", "As", "As", "As", "As", "Ga", "Ga", "Ga", "Ga", "Ga", "Ga", "As", "As", "As", "As", "As", "As", "Ga", "Ga", "Ga", "Ga", "Ga", "Ga", "As", "As", "As", "As", "As", "As", "Ga", "Ga", "Ga", "Ga", "Ga", "Ga", "As", "As", "As", "As", "As", "As", "Ga", "Ga", "Ga", "Ga", "Ga", "Ga", "As", "As", "As", "As", "As", "As", "Sn", "Sn", "Sn", "Sn", "Sn", "Sn", "Sn", "Sn", "Ir", "Ir", "Ir", "Ir", "Ir", "Ir", "Ir", "Ir", "Sn", "Sn", "Sn", "Sn", "Sn", "Sn", "Sn", "Sn", "Ir", "Ir", "Ir", "Ir", "Ir", "Ir", "Ir", "Ir", "Sn", "Sn", "Sn", "Sn", "Sn", "Sn", "Sn", "Sn"], "cartesian_positions_angstrom": [[2.005, 8.535, -16.929], [2.004, 11.558, -16.959], [6.014, 5.504, -16.847], [6.014, 2.495, -16.84], [6.013, 11.606, -16.758], [6.013, 8.488, -16.737], [2.003, 5.567, -16.756], [2.005, 2.449, -16.764], [8.028, 10.057, -16.076], [4.0, 10.058, -16.077], [0.087, 4.0, -15.854], [3.922, 4.002, -15.853], [2.0, 7.221, -14.634], [2.001, 0.805, -14.64], [6.01, 1.173, -14.484], [6.009, 6.85, -14.494], [6.013, 4.009, -14.34], [8.012, 0.203, -12.904], [4.012, 7.794, -12.898], [4.011, 0.205, -12.904], [8.007, 7.794, -12.898], [4.517, 4.007, -12.489], [7.517, 4.004, -12.493], [8.014, 10.015, -11.68], [4.023, 10.016, -11.68], [3.977, 2.0, -11.224], [0.036, 1.999, -11.224], [0.036, 6.005, -11.217], [3.979, 6.006, -11.216], [2.009, 10.02, -10.168], [6.018, 10.02, -10.151], [6.018, 6.036, -9.835], [6.016, 1.975, -9.84], [2.007, 2.025, -9.801], [2.007, 5.987, -9.797], [2.007, 11.947, -8.572], [2.007, 8.094, -8.569], [6.017, 11.94, -8.56], [6.016, 8.101, -8.558], [6.015, 4.004, -8.452], [2.006, 4.005, -8.393], [4.009, 11.983, -7.126], [0.004, 11.983, -7.126], [0.004, 8.062, -7.125], [4.009, 8.062, -7.125], [4.029, 4.007, -7.027], [8.001, 4.007, -7.027], [4.012, 1.967, -5.679], [4.012, 6.047, -5.679], [4.009, 10.022, -5.664], [8.018, 1.967, -5.679], [8.018, 6.047, -5.679], [8.021, 10.022, -5.664], [6.015, 10.024, -4.253], [6.015, 2.005, -4.253], [6.015, 6.015, -4.253], [2.005, 10.024, -4.253], [2.005, 2.005, -4.253], [2.005, 6.015, -4.253], [6.015, 0.0, -2.835], [6.015, 4.01, -2.835], [6.015, 8.019, -2.835], [2.005, 12.029, -2.835], [2.005, 4.01, -2.835], [2.005, 8.019, -2.835], [0.0, 8.019, -1.418], [0.0, 0.0, -1.418], [0.0, 4.01, -1.418], [4.01, 8.019, -1.418], [4.01, 0.0, -1.418], [4.01, 4.01, -1.418], [0.0, 10.024, 0.0], [0.0, 2.005, 0.0], [0.0, 6.015, 0.0], [4.01, 10.024, 0.0], [4.01, 2.005, 0.0], [4.01, 6.015, 0.0], [2.005, 6.015, 1.418], [2.005, 10.024, 1.418], [2.005, 2.005, 1.418], [6.015, 6.015, 1.418], [6.015, 10.024, 1.418], [6.015, 2.005, 1.418], [2.005, 8.019, 2.835], [2.005, 12.029, 2.835], [2.005, 4.01, 2.835], [6.015, 8.019, 2.835], [6.015, 12.029, 2.835], [6.015, 4.01, 2.835], [4.01, 4.01, 4.253], [4.01, 8.019, 4.253], [4.01, 0.0, 4.253], [8.019, 4.01, 4.253], [8.019, 8.019, 4.253], [8.019, 0.0, 4.253], [4.027, 6.014, 5.656], [4.033, 10.036, 5.693], [4.033, 1.992, 5.693], [8.001, 6.014, 5.655], [7.994, 10.036, 5.693], [7.993, 1.992, 5.692], [2.003, 6.018, 7.009], [2.003, 10.077, 7.049], [2.003, 1.959, 7.048], [6.014, 6.018, 7.089], [6.013, 2.033, 7.168], [6.013, 10.001, 7.168], [2.003, 8.052, 8.378], [2.002, 3.982, 8.377], [6.013, 4.079, 8.598], [6.012, 7.954, 8.598], [6.014, 12.03, 8.626], [2.003, 0.002, 8.587], [3.904, 4.055, 9.878], [0.1, 7.983, 9.88], [0.1, 4.055, 9.88], [3.905, 7.98, 9.88], [8.03, 0.003, 10.037], [3.996, 0.003, 10.036], [0.731, 6.018, 11.276], [3.272, 6.016, 11.275], [0.025, 9.918, 11.388], [0.022, 2.115, 11.386], [3.98, 2.115, 11.385], [3.978, 9.918, 11.387], [6.011, 2.763, 12.985], [6.012, 9.272, 12.986], [2.001, 2.74, 13.07], [2.002, 9.281, 13.076], [3.957, 6.016, 13.97], [0.044, 6.015, 13.972], [3.989, 12.028, 14.673], [0.013, 12.026, 14.674], [6.009, 7.497, 14.912], [6.008, 4.528, 14.918], [1.998, 7.517, 15.048], [1.999, 4.504, 15.03], [6.009, 1.534, 15.312], [6.009, 10.495, 15.31], [1.999, 1.54, 15.398], [2.001, 10.48, 15.401], [7.974, 8.849, 16.266], [7.982, 3.181, 16.261], [4.047, 8.847, 16.265], [4.037, 3.18, 16.26], [6.005, 12.041, 17.581], [6.007, 5.997, 17.302], [1.994, 12.013, 17.643], [1.996, 5.99, 17.382], [4.026, 7.463, 18.556], [3.986, 1.56, 18.442], [7.983, 7.464, 18.557], [8.02, 1.56, 18.443], [4.019, 10.468, 18.458], [4.01, 4.533, 18.562], [7.987, 10.467, 18.462], [7.996, 4.533, 18.565], [6.004, 8.998, 19.654], [6.004, 2.986, 19.613], [1.996, 8.98, 19.48], [1.994, 3.022, 19.639], [4.036, 12.046, 20.706], [4.03, 5.991, 20.822], [7.968, 12.047, 20.707], [7.971, 5.992, 20.823]]}, "structure_relaxed_in_r2scan": {"lattice_angstrom": [[8.019, 0.0, 0.0], [0.0, 12.029, 0.0], [-0.011, -1.023, 38.638]], "species": ["Ir", "Ir", "Ir", "Ir", "Ir", "Ir", "Ir", "Ir", "Sn", "Sn", "Sn", "Sn", "Sn", "Sn", "Sn", "Sn", "Ir", "Ga", "Ga", "Ga", "Ga", "Ga", "Ga", "As", "As", "As", "As", "As", "As", "Ga", "Ga", "Ga", "Ga", "Ga", "Ga", "As", "As", "As", "As", "As", "As", "Ga", "Ga", "Ga", "Ga", "Ga", "Ga", "As", "As", "As", "As", "As", "As", "Ga", "Ga", "Ga", "Ga", "Ga", "Ga", "As", "As", "As", "As", "As", "As", "Ga", "Ga", "Ga", "Ga", "Ga", "Ga", "As", "As", "As", "As", "As", "As", "Ga", "Ga", "Ga", "Ga", "Ga", "Ga", "As", "As", "As", "As", "As", "As", "Ga", "Ga", "Ga", "Ga", "Ga", "Ga", "As", "As", "As", "As", "As", "As", "Ga", "Ga", "Ga", "Ga", "Ga", "Ga", "As", "As", "As", "As", "As", "As", "Ga", "Ga", "Ga", "Ga", "Ga", "Ga", "As", "As", "As", "As", "As", "As", "Sn", "Sn", "Sn", "Sn", "Sn", "Sn", "Sn", "Sn", "Ir", "Ir", "Ir", "Ir", "Ir", "Ir", "Ir", "Ir", "Sn", "Sn", "Sn", "Sn", "Sn", "Sn", "Sn", "Sn", "Ir", "Ir", "Ir", "Ir", "Ir", "Ir", "Ir", "Ir", "Sn", "Sn", "Sn", "Sn", "Sn", "Sn", "Sn", "Sn"], "cartesian_positions_angstrom": [[2.007, 8.594, -16.899], [2.002, 11.584, -16.95], [6.017, 5.47, -16.914], [6.011, 2.522, -16.819], [6.017, 11.622, -16.818], [6.011, 8.537, -16.662], [2.002, 5.617, -16.768], [2.008, 2.434, -16.751], [8.034, 10.116, -15.984], [3.995, 10.125, -15.983], [0.107, 4.013, -15.88], [3.902, 4.02, -15.881], [2.005, 7.222, -14.671], [2.005, 0.828, -14.659], [6.013, 1.136, -14.543], [6.014, 6.804, -14.55], [6.014, 4.038, -14.362], [7.996, 0.169, -12.91], [4.031, 7.826, -12.89], [4.031, 0.168, -12.909], [7.997, 7.826, -12.891], [4.472, 4.007, -12.548], [7.558, 4.007, -12.55], [8.017, 10.016, -11.63], [4.012, 10.016, -11.63], [3.973, 1.995, -11.242], [0.037, 1.995, -11.242], [0.036, 6.008, -11.224], [3.974, 6.008, -11.224], [2.005, 10.016, -10.124], [6.015, 10.017, -10.124], [6.015, 6.012, -9.849], [6.015, 1.995, -9.864], [2.005, 2.024, -9.814], [2.005, 5.989, -9.8], [2.005, 11.961, -8.553], [2.005, 8.082, -8.545], [6.015, 11.96, -8.557], [6.015, 8.081, -8.551], [6.014, 4.001, -8.446], [2.005, 4.003, -8.396], [4.008, 11.99, -7.125], [0.002, 11.99, -7.125], [0.001, 8.053, -7.12], [4.009, 8.053, -7.12], [4.023, 4.006, -7.032], [8.007, 4.005, -7.032], [4.012, 1.97, -5.673], [4.012, 6.043, -5.672], [4.012, 10.023, -5.663], [8.017, 1.97, -5.673], [8.017, 6.043, -5.672], [8.017, 10.023, -5.663], [6.015, 10.024, -4.253], [6.015, 2.005, -4.253], [6.015, 6.015, -4.253], [2.005, 10.024, -4.253], [2.005, 2.005, -4.253], [2.005, 6.015, -4.253], [6.015, 0.0, -2.835], [6.015, 4.01, -2.835], [6.015, 8.019, -2.835], [2.005, 12.029, -2.835], [2.005, 4.01, -2.835], [2.005, 8.019, -2.835], [0.0, 8.019, -1.418], [0.0, 0.0, -1.418], [0.0, 4.01, -1.418], [4.01, 8.019, -1.418], [4.01, 0.0, -1.418], [4.01, 4.01, -1.418], [0.0, 10.024, 0.0], [0.0, 2.005, 0.0], [0.0, 6.015, 0.0], [4.01, 10.024, 0.0], [4.01, 2.005, 0.0], [4.01, 6.015, 0.0], [2.005, 6.015, 1.418], [2.005, 10.024, 1.418], [2.005, 2.005, 1.418], [6.015, 6.015, 1.418], [6.015, 10.024, 1.418], [6.015, 2.005, 1.418], [2.005, 8.019, 2.835], [2.005, 12.029, 2.835], [2.005, 4.01, 2.835], [6.015, 8.019, 2.835], [6.015, 12.029, 2.835], [6.015, 4.01, 2.835], [4.01, 4.01, 4.253], [4.01, 8.019, 4.253], [4.01, 0.0, 4.253], [8.019, 4.01, 4.253], [8.019, 8.019, 4.253], [8.019, 0.0, 4.253], [4.025, 6.012, 5.656], [4.034, 10.034, 5.685], [4.034, 1.993, 5.689], [8.002, 6.011, 5.656], [7.993, 10.034, 5.685], [7.993, 1.993, 5.689], [2.003, 6.007, 7.024], [2.003, 10.078, 7.052], [2.004, 1.943, 7.057], [6.013, 5.998, 7.095], [6.013, 2.016, 7.177], [6.013, 10.0, 7.169], [2.002, 8.05, 8.368], [2.003, 3.968, 8.379], [6.012, 4.061, 8.602], [6.012, 7.944, 8.577], [6.012, 12.018, 8.614], [2.003, -0.008, 8.582], [3.899, 4.031, 9.905], [0.097, 7.964, 9.879], [0.106, 4.032, 9.903], [3.907, 7.963, 9.878], [8.025, -0.011, 10.047], [3.999, -0.012, 10.047], [0.741, 6.01, 11.278], [3.262, 6.011, 11.279], [0.021, 9.907, 11.38], [0.027, 2.079, 11.403], [3.973, 2.077, 11.404], [3.981, 9.905, 11.379], [6.01, 2.74, 13.003], [6.01, 9.326, 13.014], [1.999, 2.703, 13.121], [2.0, 9.282, 13.077], [3.94, 6.041, 13.986], [0.057, 6.031, 13.983], [3.982, 12.082, 14.684], [0.017, 12.062, 14.683], [6.014, 7.504, 14.875], [6.005, 4.565, 14.865], [1.993, 7.545, 15.057], [2.002, 4.509, 15.01], [6.016, 1.581, 15.358], [6.002, 10.517, 15.342], [1.993, 1.574, 15.497], [2.006, 10.485, 15.38], [7.964, 8.833, 16.25], [7.966, 3.31, 16.264], [4.053, 8.818, 16.247], [4.052, 3.299, 16.263], [6.005, 12.086, 17.576], [6.006, 6.013, 17.282], [1.992, 11.93, 17.636], [1.994, 5.934, 17.359], [3.999, 7.462, 18.531], [3.936, 1.579, 18.342], [8.01, 7.465, 18.53], [8.072, 1.58, 18.339], [4.069, 10.464, 18.415], [4.032, 4.569, 18.614], [7.938, 10.464, 18.429], [7.976, 4.571, 18.619], [6.002, 8.947, 19.607], [6.004, 2.893, 19.516], [1.996, 9.032, 19.434], [1.994, 3.017, 19.584], [4.028, 12.086, 20.63], [4.043, 6.062, 20.817], [7.979, 12.096, 20.633], [7.962, 6.07, 20.818]]}}, {"contact_face": "(10-10)", "contact_strains_percent": [0.6, -5.2], "area_angstrom2": 64.3, "formula": "As33Ga33Ir22Sn25", "electron_barrier_eV": 0.65, "hole_barrier_eV": 0.57, "interface_energy_J_per_m2": 1.0, "k_mesh": [6, 2, 1], "largest_force_eV_per_angstrom": 0.075, "relaxation_settled": true, "thickest_mixed_layer_angstrom": 0.3, "contact_atoms": 47, "contact_atoms_over_3.6_angstrom_from_the_semiconductors": 31, "structure_from_the_learned_potential": {"lattice_angstrom": [[4.01, 4.01, 0.0], [-8.019, 8.019, 0.0], [1.563, -3.473, 38.306]], "species": ["Sn", "Sn", "Sn", "Ir", "Ir", "Ir", "Ir", "Sn", "Sn", "Ga", "Ga", "Ga", "Ga", "As", "As", "As", "As", "Ga", "Ga", "Ga", "Ga", "As", "As", "As", "As", "Ga", "Ga", "Ga", "Ga", "As", "As", "As", "As", "Ga", "Ga", "Ga", "Ga", "As", "As", "As", "As", "Ga", "Ga", "Ga", "Ga", "As", "As", "As", "As", "Ga", "Ga", "Ga", "Ga", "As", "As", "As", "As", "Ga", "Ga", "Ga", "Ga", "As", "As", "As", "As", "Ga", "Ga", "Ga", "Ga", "As", "As", "As", "As", "Ga", "Sn", "Sn", "As", "Sn", "Sn", "Sn", "Ir", "Ir", "Ir", "Ir", "Ir", "Ir", "Sn", "Sn", "Sn", "Sn", "Sn", "Sn", "Ir", "Ir", "Ir", "Ir", "Ir", "Ir", "Sn", "Sn", "Sn", "Sn", "Sn", "Sn", "Ir", "Ir", "Ir", "Ir", "Ir", "Ir", "Sn", "Sn", "Sn"], "cartesian_positions_angstrom": [[-6.307, 6.595, -13.065], [2.729, 5.281, -13.127], [0.136, 7.921, -13.005], [-4.667, 10.938, -12.013], [-4.021, 6.235, -11.781], [-1.536, 3.552, -11.698], [0.339, 5.588, -11.71], [-4.276, 8.645, -10.949], [0.975, 3.07, -10.857], [-1.868, 5.927, -10.502], [0.321, 0.447, -10.425], [-5.26, 5.763, -9.785], [1.618, 6.197, -9.717], [-1.951, 7.785, -8.618], [-5.937, 7.863, -8.616], [1.961, 4.078, -8.52], [-2.031, 4.221, -8.49], [-7.977, 7.992, -7.122], [-3.924, 8.006, -7.124], [-0.018, 8.023, -7.074], [-0.039, 4.044, -7.062], [0.008, 1.995, -5.702], [-0.003, 6.031, -5.641], [-4.021, 6.022, -5.666], [-3.999, 10.006, -5.699], [-6.015, 6.015, -4.253], [2.005, 2.005, -4.253], [2.005, 6.015, -4.253], [-2.005, 6.015, -4.253], [-6.015, 8.019, -2.835], [2.005, 4.01, -2.835], [-2.005, 4.01, -2.835], [-2.005, 8.019, -2.835], [-4.01, 4.01, -1.418], [-4.01, 8.019, -1.418], [4.01, 4.01, -1.418], [0.0, 4.01, -1.418], [-4.01, 6.015, 0.0], [-4.01, 10.024, 0.0], [0.0, 2.005, 0.0], [0.0, 6.015, 0.0], [2.005, 6.015, 1.418], [-2.005, 6.015, 1.418], [-6.015, 6.015, 1.418], [2.005, 2.005, 1.418], [-2.005, 4.01, 2.835], [-2.005, 8.019, 2.835], [-6.015, 8.019, 2.835], [2.005, 4.01, 2.835], [4.01, 4.01, 4.253], [0.0, 4.01, 4.253], [0.0, 8.019, 4.253], [-4.01, 8.019, 4.253], [-0.009, 1.991, 5.657], [0.0, 6.029, 5.673], [-4.03, 6.025, 5.68], [-3.988, 10.012, 5.692], [-6.026, 9.963, 7.053], [-2.019, 6.078, 7.066], [-1.999, 2.005, 7.085], [-6.002, 6.012, 7.161], [1.973, 3.946, 8.441], [-1.974, 4.073, 8.456], [-6.03, 8.028, 8.584], [-1.984, 8.009, 8.602], [3.919, 3.895, 9.917], [0.009, 4.072, 9.904], [-3.911, 4.051, 9.938], [-4.015, 8.13, 10.041], [-0.717, 2.009, 11.121], [-3.873, 6.015, 11.368], [0.75, 6.006, 11.358], [-4.281, 10.1, 11.536], [-2.027, 9.955, 12.418], [-2.482, 4.809, 13.439], [0.21, 1.884, 13.589], [-5.873, 8.029, 13.82], [0.42, 5.781, 14.157], [-2.183, 8.415, 14.555], [-4.933, 11.135, 14.78], [0.636, 3.538, 15.582], [-4.559, 8.72, 15.742], [-3.784, 3.989, 15.631], [-1.815, 6.053, 15.68], [-6.573, 6.777, 15.83], [-1.388, 1.555, 15.659], [-1.569, 3.783, 17.145], [-4.174, 6.32, 17.003], [-7.011, 9.204, 16.996], [-0.881, 7.11, 18.003], [-3.591, 9.777, 18.14], [1.7, 4.478, 17.971], [-5.222, 5.394, 19.363], [-7.998, 8.178, 19.289], [-2.594, 2.764, 19.399], [-3.228, 7.395, 19.31], [-5.995, 10.17, 19.292], [-0.562, 4.791, 19.394], [-2.882, 5.125, 20.673], [-5.624, 7.785, 20.528], [-0.253, 2.452, 20.684], [-2.307, 8.411, 21.645], [-4.955, 11.153, 21.563], [0.42, 5.76, 21.705], [-6.637, 6.776, 22.887], [-1.24, 1.378, 22.931], [-3.954, 4.145, 22.915], [-4.697, 8.844, 22.84], [0.783, 3.4, 23.01], [-1.876, 6.097, 23.029], [-4.293, 6.496, 24.124], [-6.987, 9.047, 24.272], [-1.583, 3.727, 24.212]]}, "structure_relaxed_in_r2scan": {"lattice_angstrom": [[4.01, 4.01, 0.0], [-8.019, 8.019, 0.0], [1.622, -3.509, 38.235]], "species": ["Sn", "Sn", "Sn", "Ir", "Ir", "Ir", "Ir", "Sn", "Sn", "Ga", "Ga", "Ga", "Ga", "As", "As", "As", "As", "Ga", "Ga", "Ga", "Ga", "As", "As", "As", "As", "Ga", "Ga", "Ga", "Ga", "As", "As", "As", "As", "Ga", "Ga", "Ga", "Ga", "As", "As", "As", "As", "Ga", "Ga", "Ga", "Ga", "As", "As", "As", "As", "Ga", "Ga", "Ga", "Ga", "As", "As", "As", "As", "Ga", "Ga", "Ga", "Ga", "As", "As", "As", "As", "Ga", "Ga", "Ga", "Ga", "As", "As", "As", "As", "Ga", "Sn", "Sn", "As", "Sn", "Sn", "Sn", "Ir", "Ir", "Ir", "Ir", "Ir", "Ir", "Sn", "Sn", "Sn", "Sn", "Sn", "Sn", "Ir", "Ir", "Ir", "Ir", "Ir", "Ir", "Sn", "Sn", "Sn", "Sn", "Sn", "Sn", "Ir", "Ir", "Ir", "Ir", "Ir", "Ir", "Sn", "Sn", "Sn"], "cartesian_positions_angstrom": [[-6.311, 6.588, -13.041], [2.689, 5.299, -13.086], [0.092, 7.905, -12.973], [-4.682, 10.927, -12.042], [-4.017, 6.236, -11.778], [-1.559, 3.61, -11.711], [0.318, 5.592, -11.703], [-4.257, 8.65, -10.936], [0.966, 3.059, -10.847], [-1.888, 5.934, -10.455], [0.241, 0.451, -10.414], [-5.263, 5.778, -9.783], [1.622, 6.211, -9.737], [-1.935, 7.785, -8.612], [-5.951, 7.879, -8.618], [1.975, 4.08, -8.518], [-2.021, 4.223, -8.468], [-7.97, 7.986, -7.113], [-3.929, 7.996, -7.137], [-0.01, 8.024, -7.062], [-0.024, 4.045, -7.059], [0.008, 1.996, -5.694], [0.0, 6.03, -5.635], [-4.019, 6.026, -5.662], [-3.998, 9.996, -5.696], [-6.015, 6.015, -4.253], [2.005, 2.005, -4.253], [2.005, 6.015, -4.253], [-2.005, 6.015, -4.253], [-6.015, 8.019, -2.835], [2.005, 4.01, -2.835], [-2.005, 4.01, -2.835], [-2.005, 8.019, -2.835], [-4.01, 4.01, -1.418], [-4.01, 8.019, -1.418], [4.01, 4.01, -1.418], [0.0, 4.01, -1.418], [-4.01, 6.015, 0.0], [-4.01, 10.024, 0.0], [0.0, 2.005, 0.0], [0.0, 6.015, 0.0], [2.005, 6.015, 1.418], [-2.005, 6.015, 1.418], [-6.015, 6.015, 1.418], [2.005, 2.005, 1.418], [-2.005, 4.01, 2.835], [-2.005, 8.019, 2.835], [-6.015, 8.019, 2.835], [2.005, 4.01, 2.835], [4.01, 4.01, 4.253], [0.0, 4.01, 4.253], [0.0, 8.019, 4.253], [-4.01, 8.019, 4.253], [-0.013, 1.994, 5.658], [-0.0, 6.029, 5.674], [-4.031, 6.027, 5.679], [-3.989, 10.012, 5.689], [-6.028, 9.956, 7.052], [-2.02, 6.086, 7.071], [-2.003, 2.011, 7.099], [-6.003, 6.012, 7.161], [1.972, 3.939, 8.429], [-1.974, 4.084, 8.455], [-6.034, 8.029, 8.579], [-1.983, 8.015, 8.601], [3.913, 3.9, 9.915], [0.017, 4.08, 9.906], [-3.904, 4.033, 9.96], [-4.019, 8.118, 10.036], [-0.742, 2.016, 11.117], [-3.871, 6.028, 11.384], [0.757, 5.985, 11.384], [-4.303, 10.087, 11.518], [-2.045, 9.992, 12.392], [-2.492, 4.824, 13.502], [0.194, 1.914, 13.588], [-5.879, 8.063, 13.804], [0.431, 5.766, 14.264], [-2.234, 8.395, 14.525], [-4.908, 11.114, 14.722], [0.673, 3.499, 15.629], [-4.582, 8.724, 15.763], [-3.85, 4.032, 15.644], [-1.848, 6.102, 15.731], [-6.548, 6.753, 15.798], [-1.346, 1.509, 15.682], [-1.589, 3.762, 17.087], [-4.194, 6.334, 17.025], [-6.984, 9.173, 17.016], [-0.901, 7.126, 18.044], [-3.581, 9.762, 18.094], [1.726, 4.454, 17.983], [-5.229, 5.417, 19.377], [-7.979, 8.134, 19.276], [-2.594, 2.757, 19.374], [-3.261, 7.417, 19.328], [-5.96, 10.131, 19.307], [-0.566, 4.764, 19.324], [-2.861, 5.13, 20.632], [-5.639, 7.777, 20.551], [-0.242, 2.442, 20.634], [-2.288, 8.407, 21.624], [-4.943, 11.147, 21.569], [0.387, 5.721, 21.643], [-6.632, 6.757, 22.872], [-1.263, 1.412, 22.893], [-3.914, 4.105, 22.849], [-4.672, 8.82, 22.824], [0.78, 3.404, 22.953], [-1.879, 6.11, 22.995], [-4.297, 6.453, 24.059], [-6.987, 9.045, 24.189], [-1.57, 3.748, 24.151]]}}, {"contact_face": "(10-10)", "contact_strains_percent": [6.6, 0.6], "area_angstrom2": 96.5, "formula": "As52Ga51Ir25Sn30", "electron_barrier_eV": 0.82, "hole_barrier_eV": 0.41, "interface_energy_J_per_m2": 0.9, "k_mesh": [6, 2, 1], "largest_force_eV_per_angstrom": 0.113, "relaxation_settled": true, "thickest_mixed_layer_angstrom": 0.5, "contact_atoms": 55, "contact_atoms_over_3.6_angstrom_from_the_semiconductors": 36, "structure_from_the_learned_potential": {"lattice_angstrom": [[4.01, 4.01, 0.0], [-12.029, 12.029, 0.0], [-2.466, 5.3, 36.478]], "species": ["Sn", "Sn", "Sn", "Sn", "Ir", "Ir", "Ir", "Ir", "Ir", "Ir", "Ir", "Ir", "Sn", "Sn", "Sn", "Sn", "Sn", "Sn", "Sn", "Sn", "Ir", "As", "As", "As", "As", "Ga", "Ga", "Ga", "Ga", "Ga", "Ga", "As", "As", "As", "As", "As", "As", "Ga", "Ga", "Ga", "Ga", "Ga", "Ga", "As", "As", "As", "As", "As", "As", "Ga", "Ga", "Ga", "Ga", "Ga", "Ga", "As", "As", "As", "As", "As", "As", "Ga", "Ga", "Ga", "Ga", "Ga", "Ga", "As", "As", "As", "As", "As", "As", "Ga", "Ga", "Ga", "Ga", "Ga", "Ga", "As", "As", "As", "As", "As", "As", "Ga", "Ga", "Ga", "Ga", "Ga", "Ga", "As", "As", "As", "As", "As", "As", "Ga", "Ga", "Ga", "Ga", "Ga", "Ga", "As", "As", "As", "As", "As", "As", "Ga", "Ga", "Ga", "Ga", "Ga", "Ga", "As", "As", "As", "As", "As", "As", "Ga", "Sn", "Ga", "Sn", "Ga", "Sn", "Sn", "Sn", "Sn", "Ir", "Ir", "Ir", "Ir", "Ir", "Ir", "Ir", "Ir", "Sn", "Sn", "Sn", "Sn", "Sn", "Sn", "Sn", "Sn", "Ir", "Ir", "Ir", "Ir", "Ir", "Ir", "Ir", "Ir", "Sn", "Sn", "Sn", "Sn"], "cartesian_positions_angstrom": [[-3.68, 8.456, -15.914], [-0.739, 5.598, -15.81], [-6.717, 11.386, -15.722], [2.312, 2.467, -15.476], [-0.287, 3.116, -14.756], [-9.359, 11.964, -14.699], [-3.235, 6.02, -14.772], [1.826, 5.0, -14.685], [-7.153, 13.825, -14.628], [-6.128, 8.933, -14.66], [-4.139, 10.919, -14.709], [-1.219, 8.029, -14.656], [-8.656, 9.392, -13.839], [-2.722, 3.545, -13.813], [0.252, 0.52, -13.72], [-5.68, 6.484, -13.707], [-8.138, 12.557, -12.515], [0.474, 4.355, -12.545], [-2.791, 7.502, -12.547], [-4.778, 9.677, -12.47], [-4.06, 5.044, -11.942], [-8.175, 10.199, -11.294], [0.115, 2.051, -11.261], [-0.013, 6.57, -11.087], [-8.126, 14.653, -11.098], [-2.295, 5.763, -10.157], [-6.02, 9.978, -10.095], [-5.425, 5.746, -10.053], [-10.131, 10.129, -9.823], [-1.934, 2.079, -9.806], [1.997, 2.052, -9.702], [-5.96, 7.89, -8.735], [-2.114, 7.878, -8.626], [-5.986, 11.987, -8.607], [-1.984, 4.049, -8.425], [1.982, 4.087, -8.389], [-9.99, 12.059, -8.355], [-7.961, 7.954, -7.208], [-4.043, 8.021, -7.146], [-0.089, 7.992, -7.149], [-7.934, 11.993, -7.057], [-0.001, 0.029, -7.01], [-0.013, 4.085, -6.998], [-7.992, 9.955, -5.706], [-8.003, 14.019, -5.657], [-4.036, 6.006, -5.714], [-4.012, 10.013, -5.706], [-0.001, 2.04, -5.635], [-0.01, 6.07, -5.629], [-6.015, 6.015, -4.253], [-6.015, 10.024, -4.253], [-2.005, 2.005, -4.253], [-2.005, 6.015, -4.253], [-10.024, 10.024, -4.253], [-10.024, 14.034, -4.253], [-6.015, 8.019, -2.835], [-6.015, 12.029, -2.835], [-2.005, 4.01, -2.835], [-2.005, 8.019, -2.835], [-10.024, 12.029, -2.835], [2.005, 4.01, -2.835], [-4.01, 4.01, -1.418], [-4.01, 8.019, -1.418], [0.0, 0.0, -1.418], [0.0, 4.01, -1.418], [-8.019, 8.019, -1.418], [-8.019, 12.029, -1.418], [-4.01, 6.015, 0.0], [-4.01, 10.024, 0.0], [0.0, 2.005, 0.0], [0.0, 6.015, 0.0], [-8.019, 10.024, 0.0], [-8.019, 14.034, 0.0], [-2.005, 2.005, 1.418], [-2.005, 6.015, 1.418], [-10.024, 10.024, 1.418], [2.005, 2.005, 1.418], [-6.015, 6.015, 1.418], [-6.015, 10.024, 1.418], [-2.005, 4.01, 2.835], [-2.005, 8.019, 2.835], [-10.024, 12.029, 2.835], [2.005, 4.01, 2.835], [-6.015, 8.019, 2.835], [-6.015, 12.029, 2.835], [0.0, 0.0, 4.253], [0.0, 4.01, 4.253], [-8.019, 8.019, 4.253], [-8.019, 12.029, 4.253], [-4.01, 4.01, 4.253], [-4.01, 8.019, 4.253], [-0.001, 2.014, 5.666], [0.009, 6.014, 5.69], [-8.042, 10.025, 5.652], [-8.01, 14.023, 5.662], [-4.021, 6.012, 5.687], [-4.012, 10.026, 5.669], [-6.043, 10.036, 7.053], [-10.018, 14.002, 7.064], [-2.007, 6.013, 7.1], [-1.984, 2.028, 7.114], [-6.035, 6.05, 7.12], [-6.015, 14.017, 7.103], [2.128, 3.979, 8.464], [-2.028, 8.023, 8.512], [-6.065, 8.088, 8.519], [-6.022, 11.997, 8.504], [-10.034, 12.017, 8.506], [-1.969, 4.028, 8.577], [0.169, 3.974, 9.853], [-4.042, 4.12, 9.953], [-4.046, 8.042, 9.929], [-8.028, 12.013, 9.906], [-4.056, 12.042, 9.981], [-7.974, 15.922, 10.014], [0.176, 5.999, 11.257], [-4.732, 6.098, 11.233], [0.21, 1.977, 11.329], [-8.45, 10.054, 11.328], [-3.93, 10.04, 11.488], [-7.943, 13.892, 11.494], [-1.826, 2.504, 12.506], [-6.305, 10.166, 12.707], [-9.944, 13.569, 12.924], [-3.236, 6.688, 13.251], [-1.033, 5.192, 13.223], [-6.264, 13.864, 13.822], [-3.134, 10.723, 14.182], [2.763, 4.712, 14.543], [-0.25, 7.829, 14.774], [-1.675, 3.363, 14.828], [-7.658, 9.254, 14.829], [-5.728, 11.443, 14.901], [-10.687, 12.257, 14.935], [-8.75, 14.245, 15.041], [-2.795, 8.327, 15.279], [0.276, 5.274, 15.364], [-4.729, 6.336, 15.421], [-8.201, 11.725, 15.945], [0.776, 2.689, 16.128], [-5.303, 8.958, 16.076], [-2.204, 5.763, 16.446], [-7.698, 15.259, 17.347], [1.351, 6.352, 17.582], [-1.704, 9.194, 17.67], [-4.664, 12.343, 17.28], [-0.128, 1.674, 18.452], [-3.212, 4.766, 18.707], [-6.2, 7.786, 18.328], [-9.188, 10.812, 18.29], [1.82, 3.763, 18.397], [-1.176, 6.745, 18.737], [-4.239, 9.839, 18.379], [-7.19, 12.758, 18.266], [-9.628, 13.294, 19.421], [-0.662, 4.138, 19.47], [-3.762, 7.358, 19.44], [-6.736, 10.279, 19.425]]}, "structure_relaxed_in_r2scan": {"lattice_angstrom": [[4.01, 4.01, 0.0], [-12.029, 12.029, 0.0], [-2.439, 5.274, 36.436]], "species": ["Sn", "Sn", "Sn", "Sn", "Ir", "Ir", "Ir", "Ir", "Ir", "Ir", "Ir", "Ir", "Sn", "Sn", "Sn", "Sn", "Sn", "Sn", "Sn", "Sn", "Ir", "As", "As", "As", "As", "Ga", "Ga", "Ga", "Ga", "Ga", "Ga", "As", "As", "As", "As", "As", "As", "Ga", "Ga", "Ga", "Ga", "Ga", "Ga", "As", "As", "As", "As", "As", "As", "Ga", "Ga", "Ga", "Ga", "Ga", "Ga", "As", "As", "As", "As", "As", "As", "Ga", "Ga", "Ga", "Ga", "Ga", "Ga", "As", "As", "As", "As", "As", "As", "Ga", "Ga", "Ga", "Ga", "Ga", "Ga", "As", "As", "As", "As", "As", "As", "Ga", "Ga", "Ga", "Ga", "Ga", "Ga", "As", "As", "As", "As", "As", "As", "Ga", "Ga", "Ga", "Ga", "Ga", "Ga", "As", "As", "As", "As", "As", "As", "Ga", "Ga", "Ga", "Ga", "Ga", "Ga", "As", "As", "As", "As", "As", "As", "Ga", "Sn", "Ga", "Sn", "Ga", "Sn", "Sn", "Sn", "Sn", "Ir", "Ir", "Ir", "Ir", "Ir", "Ir", "Ir", "Ir", "Sn", "Sn", "Sn", "Sn", "Sn", "Sn", "Sn", "Sn", "Ir", "Ir", "Ir", "Ir", "Ir", "Ir", "Ir", "Ir", "Sn", "Sn", "Sn", "Sn"], "cartesian_positions_angstrom": [[-3.678, 8.453, -15.886], [-0.742, 5.616, -15.791], [-6.757, 11.402, -15.671], [2.363, 2.458, -15.452], [-0.255, 3.131, -14.781], [-9.372, 11.951, -14.638], [-3.238, 6.004, -14.763], [1.816, 5.007, -14.677], [-7.13, 13.82, -14.531], [-6.102, 8.949, -14.627], [-4.168, 10.926, -14.713], [-1.244, 8.03, -14.598], [-8.635, 9.384, -13.803], [-2.676, 3.54, -13.814], [0.242, 0.57, -13.674], [-5.7, 6.503, -13.711], [-8.139, 12.519, -12.468], [0.459, 4.364, -12.548], [-2.818, 7.467, -12.51], [-4.703, 9.662, -12.434], [-4.017, 5.032, -11.965], [-8.151, 10.166, -11.259], [0.113, 2.054, -11.25], [-0.02, 6.56, -11.09], [-8.114, 14.666, -11.107], [-2.275, 5.774, -10.144], [-5.986, 9.985, -10.074], [-5.438, 5.733, -10.098], [-10.13, 10.12, -9.816], [-1.95, 2.068, -9.815], [2.004, 2.056, -9.71], [-5.961, 7.876, -8.737], [-2.113, 7.877, -8.616], [-5.997, 11.988, -8.585], [-1.982, 4.042, -8.424], [1.988, 4.087, -8.384], [-9.988, 12.062, -8.358], [-7.955, 7.958, -7.21], [-4.053, 8.017, -7.146], [-0.089, 7.994, -7.15], [-7.937, 11.994, -7.05], [0.006, 0.027, -7.01], [-0.009, 4.08, -7.0], [-7.997, 9.956, -5.703], [-8.007, 14.023, -5.656], [-4.033, 6.004, -5.71], [-4.014, 10.013, -5.704], [-0.002, 2.04, -5.638], [-0.008, 6.069, -5.633], [-6.015, 6.015, -4.253], [-6.015, 10.024, -4.253], [-2.005, 2.005, -4.253], [-2.005, 6.015, -4.253], [-10.024, 10.024, -4.253], [-10.024, 14.034, -4.253], [-6.015, 8.019, -2.835], [-6.015, 12.029, -2.835], [-2.005, 4.01, -2.835], [-2.005, 8.019, -2.835], [-10.024, 12.029, -2.835], [2.005, 4.01, -2.835], [-4.01, 4.01, -1.418], [-4.01, 8.019, -1.418], [0.0, 0.0, -1.418], [0.0, 4.01, -1.418], [-8.019, 8.019, -1.418], [-8.019, 12.029, -1.418], [-4.01, 6.015, 0.0], [-4.01, 10.024, 0.0], [0.0, 2.005, 0.0], [0.0, 6.015, 0.0], [-8.019, 10.024, 0.0], [-8.019, 14.034, 0.0], [-2.005, 2.005, 1.418], [-2.005, 6.015, 1.418], [-10.024, 10.024, 1.418], [2.005, 2.005, 1.418], [-6.015, 6.015, 1.418], [-6.015, 10.024, 1.418], [-2.005, 4.01, 2.835], [-2.005, 8.019, 2.835], [-10.024, 12.029, 2.835], [2.005, 4.01, 2.835], [-6.015, 8.019, 2.835], [-6.015, 12.029, 2.835], [0.0, 0.0, 4.253], [0.0, 4.01, 4.253], [-8.019, 8.019, 4.253], [-8.019, 12.029, 4.253], [-4.01, 4.01, 4.253], [-4.01, 8.019, 4.253], [0.006, 2.013, 5.662], [0.013, 6.014, 5.687], [-8.039, 10.027, 5.654], [-8.003, 14.022, 5.665], [-4.02, 6.014, 5.686], [-4.011, 10.027, 5.676], [-6.042, 10.035, 7.058], [-10.012, 14.001, 7.062], [-2.003, 6.006, 7.097], [-1.977, 2.024, 7.105], [-6.027, 6.044, 7.125], [-6.008, 14.018, 7.107], [2.135, 3.979, 8.455], [-2.017, 8.016, 8.505], [-6.06, 8.088, 8.521], [-6.013, 11.999, 8.51], [-10.032, 12.019, 8.506], [-1.96, 4.015, 8.56], [0.172, 3.965, 9.839], [-4.026, 4.097, 9.942], [-4.031, 8.029, 9.924], [-8.026, 12.018, 9.906], [-4.049, 12.04, 10.004], [-7.975, 15.929, 10.02], [0.195, 5.985, 11.242], [-4.748, 6.075, 11.19], [0.218, 1.986, 11.336], [-8.459, 10.073, 11.326], [-3.932, 10.028, 11.51], [-7.958, 13.895, 11.492], [-1.828, 2.562, 12.496], [-6.317, 10.151, 12.73], [-9.941, 13.588, 12.941], [-3.243, 6.64, 13.22], [-0.997, 5.193, 13.225], [-6.292, 13.89, 13.79], [-3.117, 10.709, 14.146], [2.755, 4.693, 14.49], [-0.29, 7.802, 14.676], [-1.721, 3.381, 14.844], [-7.658, 9.223, 14.839], [-5.718, 11.472, 14.887], [-10.69, 12.279, 14.941], [-8.758, 14.244, 15.079], [-2.808, 8.314, 15.252], [0.3, 5.253, 15.363], [-4.732, 6.327, 15.382], [-8.192, 11.699, 15.928], [0.725, 2.693, 16.14], [-5.294, 8.968, 16.057], [-2.195, 5.76, 16.429], [-7.704, 15.268, 17.361], [1.351, 6.379, 17.54], [-1.709, 9.19, 17.621], [-4.672, 12.359, 17.285], [-0.161, 1.687, 18.473], [-3.218, 4.772, 18.678], [-6.208, 7.795, 18.297], [-9.189, 10.832, 18.295], [1.824, 3.769, 18.391], [-1.195, 6.763, 18.735], [-4.233, 9.848, 18.371], [-7.216, 12.761, 18.263], [-9.642, 13.326, 19.422], [-0.677, 4.149, 19.48], [-3.767, 7.36, 19.41], [-6.741, 10.262, 19.418]]}}, {"contact_face": "(10-11)", "contact_strains_percent": [6.0, -4.1], "area_angstrom2": 80.4, "formula": "As35Ga40Ir26Sn30", "electron_barrier_eV": 0.62, "hole_barrier_eV": 0.6, "interface_energy_J_per_m2": 0.9, "k_mesh": [4, 4, 1], "largest_force_eV_per_angstrom": 0.096, "relaxation_settled": true, "thickest_mixed_layer_angstrom": 0.0, "contact_atoms": 56, "contact_atoms_over_3.6_angstrom_from_the_semiconductors": 37, "structure_from_the_learned_potential": {"lattice_angstrom": [[4.01, 8.019, 0.0], [-8.019, 4.01, 0.0], [-4.052, -4.456, 35.665]], "species": ["Sn", "Sn", "Sn", "Sn", "Sn", "Sn", "Ir", "Sn", "Ir", "Ir", "Ir", "Ir", "Ir", "Sn", "Ir", "Sn", "Sn", "Sn", "Ir", "Sn", "Ga", "Ga", "Ga", "Ga", "Ga", "As", "As", "As", "As", "As", "Ga", "Ga", "Ga", "Ga", "Ga", "As", "As", "As", "As", "As", "Ga", "Ga", "Ga", "Ga", "Ga", "As", "As", "As", "As", "As", "Ga", "Ga", "Ga", "Ga", "Ga", "As", "As", "As", "As", "As", "Ga", "Ga", "Ga", "Ga", "Ga", "As", "As", "As", "As", "As", "Ga", "Ga", "Ga", "Ga", "Ga", "As", "As", "As", "As", "As", "Ga", "Ga", "Ga", "Ga", "Ga", "As", "As", "As", "As", "As", "Ga", "Ga", "Ga", "Ga", "Ga", "Ir", "Ir", "Sn", "Sn", "Ir", "Sn", "Sn", "Sn", "Sn", "Ir", "Ir", "Ir", "Sn", "Sn", "Sn", "Ir", "Ir", "Ir", "Sn", "Sn", "Sn", "Ir", "Ir", "Ir", "Sn", "Sn", "Sn", "Ir", "Ir", "Ir", "Sn", "Sn", "Sn", "Ir", "Ir", "Ir"], "cartesian_positions_angstrom": [[-3.255, 12.147, -15.725], [2.032, 7.714, -14.307], [-1.031, 6.898, -14.546], [-4.84, 5.695, -14.56], [-1.791, 3.781, -14.475], [1.906, 4.568, -14.175], [-3.486, 7.866, -15.013], [-1.98, 9.916, -14.519], [0.588, 9.764, -14.65], [0.548, 2.3, -14.211], [-5.076, 10.252, -12.308], [-2.757, 5.784, -12.794], [0.138, 6.01, -11.982], [4.542, 8.468, -12.284], [-1.826, 1.727, -12.359], [0.148, 3.416, -11.735], [-3.826, 3.567, -12.085], [-0.137, 8.567, -11.872], [-2.098, 10.333, -11.908], [-3.589, 8.168, -12.195], [-1.78, 5.903, -10.423], [1.807, 6.03, -10.13], [-6.312, 6.061, -9.886], [-1.859, 1.904, -9.93], [-2.122, 9.99, -9.561], [2.024, 7.94, -8.526], [-1.996, 4.03, -8.663], [2.051, 4.07, -8.55], [-2.013, 7.812, -8.535], [-6.033, 4.09, -8.4], [0.001, 7.991, -7.106], [-3.997, 7.986, -7.094], [-0.006, 4.015, -7.15], [3.966, 8.017, -7.015], [-3.931, 4.035, -7.099], [-4.008, 2.011, -5.701], [-4.003, 6.014, -5.657], [-4.008, 9.989, -5.664], [-0.012, 2.028, -5.675], [-0.001, 5.995, -5.685], [2.005, 6.015, -4.253], [-2.005, 2.005, -4.253], [-2.005, 6.015, -4.253], [-2.005, 10.024, -4.253], [-6.015, 6.015, -4.253], [2.005, 8.019, -2.835], [-2.005, 4.01, -2.835], [-2.005, 8.019, -2.835], [-6.015, 4.01, -2.835], [2.005, 4.01, -2.835], [-4.01, 8.019, -1.418], [4.01, 8.019, -1.418], [0.0, 4.01, -1.418], [0.0, 8.019, -1.418], [-4.01, 4.01, -1.418], [-4.01, 10.024, 0.0], [0.0, 2.005, 0.0], [0.0, 6.015, 0.0], [-4.01, 2.005, 0.0], [-4.01, 6.015, 0.0], [-2.005, 6.015, 1.418], [-2.005, 10.024, 1.418], [-6.015, 6.015, 1.418], [2.005, 6.015, 1.418], [-2.005, 2.005, 1.418], [-2.005, 8.019, 2.835], [-6.015, 4.01, 2.835], [2.005, 4.01, 2.835], [2.005, 8.019, 2.835], [-2.005, 4.01, 2.835], [0.0, 4.01, 4.253], [0.0, 8.019, 4.253], [-4.01, 4.01, 4.253], [-4.01, 8.019, 4.253], [0.0, 0.0, 4.253], [0.01, 6.006, 5.676], [-4.035, 2.005, 5.633], [-4.0, 6.012, 5.714], [-4.04, 10.022, 5.697], [-0.01, 2.015, 5.674], [-2.006, 10.075, 7.047], [-2.052, 2.026, 7.022], [-6.036, 6.069, 7.123], [-1.951, 5.947, 7.112], [1.976, 5.948, 7.138], [1.969, 8.048, 8.429], [-1.979, 8.057, 8.44], [-5.994, 4.031, 8.55], [-1.947, 3.902, 8.595], [1.887, 3.998, 8.678], [-0.045, 0.343, 9.822], [-3.982, 7.633, 9.786], [-0.011, 8.068, 9.883], [-3.928, 4.678, 9.826], [-0.176, 3.391, 10.346], [-3.732, 6.263, 11.759], [0.202, 1.386, 11.989], [-1.178, 5.317, 12.001], [-5.392, 4.28, 12.434], [0.213, 7.659, 12.198], [2.83, 6.874, 12.029], [-2.428, 1.858, 12.434], [-2.283, 8.452, 12.555], [-6.033, 7.46, 12.304], [-3.096, 10.792, 13.615], [-3.032, 4.14, 13.6], [1.016, 5.539, 13.61], [-3.734, 6.372, 14.852], [0.157, 0.939, 14.959], [0.178, 7.691, 15.022], [-2.34, 1.987, 15.125], [-2.388, 8.686, 15.244], [-6.358, 7.165, 14.887], [-0.813, 4.243, 15.202], [-4.885, 2.872, 15.448], [-4.913, 9.62, 15.364], [-1.631, 6.404, 16.624], [2.318, 7.771, 16.716], [-5.51, 5.149, 16.619], [-2.609, 2.026, 17.787], [-6.148, 7.642, 17.43], [-2.385, 8.523, 18.052], [-0.862, 4.108, 17.908], [-4.747, 9.71, 18.243], [-5.053, 2.84, 18.329], [-3.402, 5.084, 18.298], [0.564, 6.42, 18.278], [-7.423, 4.051, 18.073], [-0.025, 8.574, 19.614], [-0.876, 1.612, 19.69], [-4.636, 7.182, 19.54]]}, "structure_relaxed_in_r2scan": {"lattice_angstrom": [[4.01, 8.019, 0.0], [-8.019, 4.01, 0.0], [-4.149, -4.06, 35.743]], "species": ["Sn", "Sn", "Sn", "Sn", "Sn", "Sn", "Ir", "Sn", "Ir", "Ir", "Ir", "Ir", "Ir", "Sn", "Ir", "Sn", "Sn", "Sn", "Ir", "Sn", "Ga", "Ga", "Ga", "Ga", "Ga", "As", "As", "As", "As", "As", "Ga", "Ga", "Ga", "Ga", "Ga", "As", "As", "As", "As", "As", "Ga", "Ga", "Ga", "Ga", "Ga", "As", "As", "As", "As", "As", "Ga", "Ga", "Ga", "Ga", "Ga", "As", "As", "As", "As", "As", "Ga", "Ga", "Ga", "Ga", "Ga", "As", "As", "As", "As", "As", "Ga", "Ga", "Ga", "Ga", "Ga", "As", "As", "As", "As", "As", "Ga", "Ga", "Ga", "Ga", "Ga", "As", "As", "As", "As", "As", "Ga", "Ga", "Ga", "Ga", "Ga", "Ir", "Ir", "Sn", "Sn", "Ir", "Sn", "Sn", "Sn", "Sn", "Ir", "Ir", "Ir", "Sn", "Sn", "Sn", "Ir", "Ir", "Ir", "Sn", "Sn", "Sn", "Ir", "Ir", "Ir", "Sn", "Sn", "Sn", "Ir", "Ir", "Ir", "Sn", "Sn", "Sn", "Ir", "Ir", "Ir"], "cartesian_positions_angstrom": [[-4.667, 12.613, -15.514], [1.666, 7.41, -13.453], [-0.929, 6.889, -14.919], [-4.693, 5.723, -14.862], [-1.816, 3.652, -14.591], [2.184, 4.65, -14.486], [-3.276, 8.012, -14.628], [-1.768, 10.223, -14.694], [0.764, 9.3, -14.876], [0.715, 2.431, -14.303], [-4.751, 10.067, -12.089], [-2.54, 5.712, -12.922], [0.201, 6.052, -11.721], [4.623, 8.508, -12.475], [-1.875, 1.899, -12.436], [0.254, 3.479, -11.875], [-3.884, 3.714, -12.08], [-0.144, 8.645, -11.602], [-2.07, 10.309, -12.001], [-3.485, 7.89, -11.942], [-1.783, 5.882, -10.336], [1.942, 5.983, -10.021], [-6.408, 6.042, -9.906], [-1.771, 1.964, -10.008], [-2.247, 10.046, -9.641], [2.041, 8.001, -8.533], [-2.019, 4.021, -8.626], [2.038, 4.019, -8.485], [-2.053, 7.871, -8.551], [-6.062, 4.101, -8.395], [-0.014, 8.024, -7.143], [-4.0, 7.98, -7.062], [-0.02, 4.038, -7.134], [3.948, 8.05, -6.996], [-3.965, 4.013, -7.093], [-4.012, 1.996, -5.693], [-4.005, 5.994, -5.65], [-4.005, 10.006, -5.661], [-0.015, 2.058, -5.654], [-0.001, 6.029, -5.69], [2.005, 6.015, -4.253], [-2.005, 2.005, -4.253], [-2.005, 6.015, -4.253], [-2.005, 10.024, -4.253], [-6.015, 6.015, -4.253], [2.005, 8.019, -2.835], [-2.005, 4.01, -2.835], [-2.005, 8.019, -2.835], [-6.015, 4.01, -2.835], [2.005, 4.01, -2.835], [-4.01, 8.019, -1.418], [4.01, 8.019, -1.418], [0.0, 4.01, -1.418], [0.0, 8.019, -1.418], [-4.01, 4.01, -1.418], [-4.01, 10.024, 0.0], [0.0, 2.005, 0.0], [0.0, 6.015, 0.0], [-4.01, 2.005, 0.0], [-4.01, 6.015, 0.0], [-2.005, 6.015, 1.418], [-2.005, 10.024, 1.418], [-6.015, 6.015, 1.418], [2.005, 6.015, 1.418], [-2.005, 2.005, 1.418], [-2.005, 8.019, 2.835], [-6.015, 4.01, 2.835], [2.005, 4.01, 2.835], [2.005, 8.019, 2.835], [-2.005, 4.01, 2.835], [0.0, 4.01, 4.253], [0.0, 8.019, 4.253], [-4.01, 4.01, 4.253], [-4.01, 8.019, 4.253], [0.0, 0.0, 4.253], [-0.001, 6.003, 5.673], [-4.057, 2.007, 5.615], [-4.011, 6.009, 5.71], [-4.057, 10.017, 5.688], [-0.013, 2.014, 5.667], [-2.024, 10.041, 7.045], [-2.08, 2.017, 7.003], [-6.043, 6.064, 7.13], [-1.97, 5.964, 7.132], [1.961, 5.929, 7.144], [1.944, 8.038, 8.39], [-2.037, 8.057, 8.469], [-5.977, 4.004, 8.512], [-1.98, 3.892, 8.576], [1.827, 3.984, 8.699], [-0.055, 0.317, 9.746], [-4.057, 7.654, 9.849], [-0.025, 8.028, 9.886], [-3.932, 4.703, 9.838], [-0.192, 3.312, 10.362], [-3.75, 6.276, 11.81], [0.171, 1.262, 11.953], [-1.16, 5.308, 11.96], [-5.339, 4.125, 12.238], [0.219, 7.634, 12.198], [2.876, 6.774, 11.954], [-2.376, 1.788, 12.582], [-2.27, 8.446, 12.519], [-6.124, 7.243, 12.604], [-3.064, 10.809, 13.592], [-3.053, 4.13, 13.597], [1.122, 5.563, 13.57], [-3.784, 6.408, 14.823], [0.198, 1.022, 14.893], [0.317, 7.775, 15.005], [-2.256, 2.102, 15.257], [-2.294, 8.697, 15.161], [-6.354, 7.332, 15.244], [-0.805, 4.397, 15.058], [-4.832, 2.9, 15.37], [-4.843, 9.602, 15.344], [-1.596, 6.49, 16.547], [2.48, 7.812, 16.639], [-5.593, 5.12, 16.536], [-2.322, 1.956, 17.952], [-6.343, 7.269, 17.948], [-2.285, 8.673, 17.907], [-0.824, 4.162, 17.7], [-4.848, 9.603, 18.067], [-4.85, 2.899, 18.128], [-3.384, 5.192, 18.138], [0.63, 6.521, 18.217], [-7.364, 3.868, 18.278], [-0.063, 8.685, 19.595], [-0.19, 2.05, 19.646], [-4.152, 7.448, 19.516]]}}], "notes_on_the_results": {"notes": ["the chemical potentials given are in the middle of the range that the two crystals allow; the search could add or remove atoms at those, as if from a reservoir, and the interface energy includes what that gained; had the two crystals been their only source, with pure elements left over, the same cells would give about 1.1 J/m², or less if those elements reacted in turn", "the calculated gap is 0.2 to 0.4 eV narrower than the measured one"]}, "run_times": ["structure search with the learned potential PET-MAD, 4 runs (113 to 165 atoms): 664 to 819 s each on 16 vCPUs (AMD EPYC).", "r²SCAN relaxation in our DFT code, 4 runs (113 to 165 atoms): 94 to 455 s each on 16 vCPUs (AMD EPYC).", "r²SCAN single point in our DFT code (165 atoms): 338 s on 60 vCPUs (AMD EPYC).", "r²SCAN single point in our DFT code (113 atoms): 139 s on 16 vCPUs (AMD EPYC).", "r²SCAN single point in our DFT code, 2 runs (131 to 158 atoms): 186 s each on 60 vCPUs (AMD EPYC)."]}